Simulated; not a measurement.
{"property": "migration barrier of a dopant or an impurity", "host": "GaN", "host_structure": "wurtzite", "guest": "Mo", "defect": "interstitial Mo", "charge": 3, "unpaired_electrons": 3, "choice_of_charge": "A rough first look in r²SCAN tried the charges +6, +5, +4, +3 and +2. This one was taken as the lowest of those over part of the gap. It needn't be the stable one at a given Fermi level.", "definition": "The highest point of the lowest path that was found on which the guest can travel without end in at least one direction, counted from the defect's lowest form (a form is a relaxed local minimum), at a fixed charge and spin. As for diffusion in equilibrium, the path needn't pass through that form, though a guest that starts there has to get out of it first. The guest may take a host atom's site while that atom stays beside it (within 3.3 Å for the lowest form, unless the path has a lower one, and about 4.7 Å on the way, or 0.3 Å more in the larger cell). It leaves out the energy to form the defect, and any trapping at others.", "method": "Plane-wave PAW DFT in our DFT code, on the host's r²SCAN lattice, with the supercell fixed and all atoms free. Forms were relaxed from many starts and joined by climbing-image elastic bands, in r²SCAN at 420 eV, in 96 sites with one mean-value k-point. The search then went on from its low forms and hops in 300 sites with one mean-value k-point. In all it took 221 relaxations and 193 bands in r²SCAN. r²SCAN's barrier is from single points on the deciding structures, at 520 eV with 2×2×2 k-points. HSE06's adds to each of those the change from r²SCAN to HSE06 in the 96-site cell, where both relaxed the forms and the bands. HSE06 had no search of its own. The number of unpaired electrons was held, and a path on which it changes could be lower. A charged cell has a uniform background, and no correction, which would nearly cancel in a barrier. There is no zero-point, thermal, spin–orbit or added dispersion term.", "known_errors": "Against measured barriers of interstitials, r²SCAN missed 13 in covalent semiconductors, mostly silicon, by 0.11 eV on average (at worst 0.75 too low); 5 of H, Li and He in TiO₂, SnO₂ and In₂O₃ by 0.42 eV on average (at worst 1.15 too low); and 10 loosely measured ones, most in nitrides, by 0.43 eV on average (at worst 1.15 too low). HSE06 did about as well. None was of a halogen or in HfO₂, ZrO₂ or Al₂O₃, and a measured barrier can include trapping or be along a harder direction. The search can miss a lower form or path. A second one, with other random starts and twice the effort, moved 3 of 97 barriers by over 0.1 eV. VASP, on the same structures, came within 0.02 eV of 18 r²SCAN barriers of closed-shell defects in hosts with a gap, on average, and 0.11 at worst.", "doubts": ["Some of these results are doubtful; see the notes after them."], "migration_barrier_eV": {"r2SCAN": 1.81, "HSE06": 2.05}, "r2SCAN_barrier_is_for_travel": "within the (0 0 1) plane", "directions": {"about": "These are r²SCAN's as relaxed, and those by extent count from form A. Directions and planes are in the conventional cell, and stand for their equivalents, which together may span more dimensions than one path does. All but the lowest had a lighter search, and so are upper bounds.", "r2SCAN_barriers_by_extent_of_travel_eV": {"within the (0 0 1) plane": 1.81, "in all three dimensions": 2.12}}, "path": {"about": "Structures and energies here are r²SCAN's as relaxed, before the final single points, and energies count from form A. A letter stands for all of a form's copies by symmetry, and a hop may be taken either way. Up to five of the lowest forms are listed, with those on the path. Other atoms than those named may lie well off their sites.", "forms": {"A": {"r2SCAN_energy_eV": 0.0, "is": "Mo between the sites. Nearest to the guest are 5 N at 2.04 to 2.26 Å, 3 Ga at 2.44 to 2.47 Å and 1 N at 2.48 Å."}, "B": {"r2SCAN_energy_eV": 0.01, "is": "Mo between the sites. Nearest to the guest are 6 N at 2.13 to 2.31 Å and 3 Ga at 2.39 Å."}, "C": {"r2SCAN_energy_eV": 0.9, "is": "Mo on a site of Ga, with a displaced Ga atom 2.5 Å from it. Nearest to the guest are 4 N at 1.99 to 2.19 Å and 1 Ga at 2.47 Å."}, "D": {"r2SCAN_energy_eV": 1.01, "is": "Mo on a site of Ga, with a displaced Ga atom 2.5 Å from it. Nearest to the guest are 4 N at 2.02 to 2.05 Å."}, "E": {"r2SCAN_energy_eV": 1.08, "is": "Mo 0.7 Å from a site of Ga, with a displaced Ga atom 2.5 Å from it. Nearest to the guest are 3 N at 1.93 to 1.98 Å."}, "F": {"r2SCAN_energy_eV": 1.53, "is": "Mo on a site of Ga, with a displaced Ga atom 2.7 Å from it. Nearest to the guest are 4 N at 1.95 to 2.04 Å."}}, "hops": [{"hop": 1, "between": ["A", "B"], "largest_moves": "Ga by 0.7 Å", "r2SCAN_energies_along_it_eV": [0.0, 0.02, 0.04, 0.04, 0.01]}, {"hop": 2, "between": ["A", "F"], "largest_moves": "Ga by 2.0 Å and Mo by 1.8 Å", "r2SCAN_energies_along_it_eV": [0.0, 0.68, 1.46, 1.53, 1.81, 1.57, 1.53], "is_the_highest": true, "its_moments_or_occupations_change_on_the_way": true}, {"hop": 3, "between": ["F", "F"], "largest_moves": "Ga by 1.2 Å", "r2SCAN_energies_along_it_eV": [1.53, 1.57, 1.59, 1.56, 1.53]}], "a_sequence_of_hops_that_repeats": [1, 1, 2, 3, 2], "at_the_highest_saddle": "Nearest to the guest are 3 N at 1.95 to 2.03 Å and 1 N at 2.31 Å.", "in_HSE06": "Its value is from another path than this one, which comes close in r²SCAN."}, "other_spins_with_energies_over_this_lowest_form": [{"unpaired_electrons": 1, "lowest_form_eV": {"r2SCAN": 0.24, "HSE06": 0.38}, "top_of_its_path_eV": {"r2SCAN": 1.7, "HSE06": 1.93}}], "r2SCAN_as_relaxed_by_sites_in_the_supercell_eV": {"96": 1.85, "300": 1.81, "96, for the larger cell's form and saddle": 1.84}, "structures": {"about": "The cells are the host's r²SCAN ones. The atoms are those within 4.5 Å of the guest, in Å from it, as r²SCAN relaxed them. The saddle needn't lie beside the lowest form.", "space_group": "P6_3mc (186)", "conventional_cell_ang": [[3.183, 0.0, 0.0], [-1.591, 2.757, 0.0], [0.0, 0.0, 5.183]], "supercell_ang": [[0.0, 0.0, 15.55], [15.915, 0.0, 0.0], [-7.957, 13.783, 0.0]], "lowest_form": ["Mo 0.00 0.00 0.00", "N 1.35 -0.78 1.31", "N -0.17 1.90 1.10", "N -1.73 -0.80 1.10", "N 1.37 1.06 -1.45", "N -0.23 -1.71 -1.45", "Ga -0.25 2.23 -0.96", "Ga -2.05 -0.90 -0.96", "Ga 1.57 -0.91 -1.68", "N -1.75 1.01 -1.43", "Ga 1.52 1.09 1.94", "Ga -0.19 -1.86 1.94", "Ga -1.85 1.07 1.85", "Ga 3.02 1.96 -0.79", "Ga -0.19 -3.59 -0.79", "N 3.01 1.96 1.15", "N -0.19 -3.59 1.15", "Ga 3.00 -1.73 1.77", "Ga -0.28 -1.77 -3.50", "Ga 1.40 1.13 -3.50", "N 3.15 -1.82 -1.57", "Ga -3.41 1.97 -0.81", "Ga -1.80 1.04 -3.44", "N -3.39 1.95 1.14", "N 1.41 1.05 3.82", "N -0.21 -1.74 3.82", "Ga -0.18 3.82 1.78", "N 1.42 -0.82 -3.89", "Ga -3.40 -1.75 1.78", "N -0.20 3.95 -1.53", "N -3.52 -1.81 -1.53", "N -1.78 1.03 3.76"], "highest_saddle": ["Mo 0.00 0.00 0.00", "N 0.24 0.20 1.92", "N 0.23 -1.75 -0.82", "N -1.39 1.22 -0.84", "N 1.83 1.17 -0.78", "Ga 0.30 2.07 -1.52", "Ga -1.41 -2.63 -0.14", "Ga -3.02 0.16 -0.13", "Ga 0.23 -1.71 2.51", "Ga -1.41 1.14 2.52", "Ga 1.88 -2.60 -0.15", "Ga 0.24 -1.68 -2.80", "Ga 1.88 1.13 2.50", "N -1.36 -2.56 1.80", "N 0.24 0.19 -3.40", "Ga -1.51 3.11 -0.01", "N -2.96 0.21 1.81", "N -2.95 -1.64 -0.81", "Ga 3.47 0.19 -0.15", "Ga -1.46 1.10 -2.98", "N 1.83 -2.55 1.80", "Ga 2.02 3.06 0.01", "Ga 1.96 1.06 -2.97", "N -1.37 2.97 1.86", "N 3.42 0.21 1.79", "N 3.42 -1.62 -0.81", "N 0.24 3.85 -0.78", "N 1.85 2.98 1.88", "Ga -2.96 -1.64 2.45", "Ga -2.96 -1.66 -2.76", "N -1.36 -2.55 -3.39"]}, "notes_on_the_results": {"doubts": ["If the spin changes on the way, to 1 unpaired electrons, the barrier in r²SCAN could be as low as 1.70 eV. The crossing between the spins wasn't calculated.", "If the spin changes on the way, to 1 unpaired electrons, the barrier in HSE06 could be as low as 1.93 eV. The crossing between the spins wasn't calculated."]}, "warnings_in_any_run_including_those_set_aside": {"cutoff_below_recommended": "The cutoff of 420 eV is below the recommended 500 eV.", "changed_orbitals": "An atom's p, d or f electrons moved to other orbitals or atoms between two SCF runs.", "changed_spin": "The magnetic moment of an atom or the cell changed by 0.4 Bohr magnetons between two SCF runs.", "neb_electronic_states": "The barrier may be based on energies from two different electronic states.", "neb_end_point": "The first end point is at least 0.730 eV higher than another geometry on the same side of the energy maximum, so the barrier from this end point is underestimated.", "changed_order": "The magnetic order differs from the initial order or from that of an earlier SCF run.", "lost_moment": "An atom or the cell lost its initial magnetic moment.", "barrier_in_doubt": "Irregular forces or failed SCFs left it unclear whether the highest-energy image is a first-order saddle point."}, "run_times": ["a first look at one charge, with several r²SCAN relaxations side by side, in our DFT code (97 atoms): 889 s on 16 vCPUs (AMD EPYC).", "a stretch of the search, which is many r²SCAN relaxations and elastic bands, in our DFT code, 13 runs (97 atoms): 301 to 7,610 s each on 16 vCPUs (AMD EPYC).", "r²SCAN single point, in our DFT code, 6 runs (97 atoms): 20 to 47 s each on 16 vCPUs (AMD EPYC).", "a stretch of the search, which is many r²SCAN relaxations and elastic bands, in our DFT code, 8 runs (301 atoms): 2,646 to 9,243 s each on 32 vCPUs (AMD EPYC).", "r²SCAN single point, at the higher cutoff and on the finer mesh, in our DFT code, 10 runs (301 atoms): 598 to 1,272 s each on 16 vCPUs (AMD EPYC, Intel Xeon).", "relaxations in r²SCAN and then in HSE06, in our DFT code, 4 runs (97 atoms): 213 to 644 s each on 16 vCPUs (AMD EPYC, Intel Xeon).", "elastic bands in r²SCAN and then in HSE06, with their ends' relaxations, in our DFT code, 6 runs (97 atoms): 1,811 to 3,559 s each on 16 vCPUs (AMD EPYC).", "HSE06 single point, in our DFT code, 2 runs (97 atoms): 165 to 212 s each on 16 vCPUs (AMD EPYC).", "r²SCAN single point, at the higher cutoff and on the finer mesh, in our DFT code, 3 runs (301 atoms): 629 to 863 s each on 32 vCPUs (AMD EPYC).", "elastic bands in r²SCAN and then in HSE06, with their ends' relaxations, in our DFT code, 2 runs (97 atoms): 2,566 to 2,989 s each on 32 vCPUs (AMD EPYC)."]}